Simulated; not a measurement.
{"series": "Permittivity and gap: rutile TiO₂, as a (hkl) film strained 50% of the way to the lattice of SnO₂", "what_changes": "the film's plane", "about": "These values are gathered from the members' own records, and the series may have further members that aren't given here. A pair of members is compared in the methods that have both. The methods disagree on it if two put it in opposite orders, each by more than any stated margin, and it's otherwise too close to tell if one is within that margin. Signs are counted likewise. A percentage is null where the mean size is within the margin. Agreement between methods doesn't show that they're right.", "quantities": [{"quantity": "1000 over the static permittivity normal to the film", "methods_and_checks": ["DFT in VASP at 0 K, in small ordered cells, from structures that the learned potential PET-MAD proposed. Each functional has its own relaxations. A ferroelectric cell's permittivity is that of one frozen domain. So a dopant or strain that makes it more polar can lower it here, and yet raise it at room temperature, by bringing the Curie point nearer. No such permittivity has a check against measurements. Of the checks against measurements that bear on such cells, r²SCAN+rVV10 passed 1 and missed 3, as the members' records say. Undoped rutile TiO₂ is much too soft here. Its permittivity in r²SCAN+rVV10 is about 270 along a and 440 along c, against a measured 90 and 167 at room temperature, and 115 and 251 at 4 K (Samara and Peercy). So it probably turns polar too readily with strain or dopants. In PBEsol even the stress-free crystal distorts, by its vibration at (½, ½, ¼), which the real one doesn't."], "members": [{"member": "(001)", "note": "Its own record lists a doubt.", "r²SCAN+rVV10": 3.3, "PBEsol": 3.0, "LDA": 2.4}, {"member": "(100)", "note": "By formal charges, its ions' shifts give a polarisation in µC/cm² of 31.3 in r²SCAN+rVV10, 38.3 in PBEsol and 31.8 in the LDA. Its own record lists a doubt.", "r²SCAN+rVV10": 9.1, "PBEsol": 12.2, "LDA": 10.7}, {"member": "(101)", "note": "Its own record lists a doubt.", "r²SCAN+rVV10": 4.3, "PBEsol": 3.9, "LDA": 2.8}, {"member": "(110)", "note": "By formal charges, its ions' shifts give a polarisation in µC/cm² of 23.3 in r²SCAN+rVV10, 40 in PBEsol and 33.1 in the LDA. Its own record lists a doubt.", "r²SCAN+rVV10": 10.1, "PBEsol": 17.1, "LDA": 15.4}, {"member": "(111)", "note": "By formal charges, its ions' shifts give a polarisation in µC/cm² of 14.9 in r²SCAN+rVV10, 20.4 in PBEsol and 14.7 in the LDA. Its own record lists a doubt.", "r²SCAN+rVV10": 3.7, "PBEsol": 2.5, "LDA": 3.1}], "agreement": {"margin": 0.4, "all methods": {"on_each_member's_sign": {"agree": 5, "disagree": 0}, "on_each_pair's_order": {"agree": 7, "disagree": 1, "too_close_to_tell": 2}}, "PBEsol against r²SCAN+rVV10": {"on_each_member's_sign": {"agree": 5, "disagree": 0}, "on_each_pair's_order": {"agree": 9, "disagree": 0, "too_close_to_tell": 1}, "mean_difference": 1.64, "mean_absolute_difference_as_percent_of_the_mean_size": 39.3, "mean_absolute_difference_in_changes_between_members_as_percent_of_their_mean_size": 104.7}, "LDA against r²SCAN+rVV10": {"on_each_member's_sign": {"agree": 5, "disagree": 0}, "on_each_pair's_order": {"agree": 7, "disagree": 0, "too_close_to_tell": 3}, "mean_difference": 0.78, "mean_absolute_difference_as_percent_of_the_mean_size": 32.5, "mean_absolute_difference_in_changes_between_members_as_percent_of_their_mean_size": 84.7}}}, {"quantity": "1000 over the mean static permittivity", "methods_and_checks": ["DFT in VASP at 0 K, in small ordered cells, from structures that the learned potential PET-MAD proposed. Each functional has its own relaxations. A ferroelectric cell's permittivity is that of one frozen domain. So a dopant or strain that makes it more polar can lower it here, and yet raise it at room temperature, by bringing the Curie point nearer. No such permittivity has a check against measurements. Of the checks against measurements that bear on such cells, r²SCAN+rVV10 passed 1 and missed 3, as the members' records say. Undoped rutile TiO₂ is much too soft here. Its permittivity in r²SCAN+rVV10 is about 270 along a and 440 along c, against a measured 90 and 167 at room temperature, and 115 and 251 at 4 K (Samara and Peercy). So it probably turns polar too readily with strain or dopants. In PBEsol even the stress-free crystal distorts, by its vibration at (½, ½, ¼), which the real one doesn't."], "members": [{"member": "(001)", "note": "Its own record lists a doubt.", "r²SCAN+rVV10": 4.7, "PBEsol": 4.9, "LDA": 3.7}, {"member": "(100)", "note": "By formal charges, its ions' shifts give a polarisation in µC/cm² of 31.3 in r²SCAN+rVV10, 38.3 in PBEsol and 31.8 in the LDA. Its own record lists a doubt.", "r²SCAN+rVV10": 8.6, "PBEsol": 12.2, "LDA": 9.7}, {"member": "(101)", "note": "Its own record lists a doubt.", "r²SCAN+rVV10": 3.9, "PBEsol": 4.1, "LDA": 2.4}, {"member": "(110)", "note": "By formal charges, its ions' shifts give a polarisation in µC/cm² of 23.3 in r²SCAN+rVV10, 40 in PBEsol and 33.1 in the LDA. Its own record lists a doubt.", "r²SCAN+rVV10": 3.3, "PBEsol": 7.4, "LDA": 5.6}, {"member": "(111)", "note": "By formal charges, its ions' shifts give a polarisation in µC/cm² of 14.9 in r²SCAN+rVV10, 20.4 in PBEsol and 14.7 in the LDA. Its own record lists a doubt.", "r²SCAN+rVV10": 4.4, "PBEsol": 4.0, "LDA": 3.9}], "agreement": {"margin": 0.3, "all methods": {"on_each_member's_sign": {"agree": 5, "disagree": 0}, "on_each_pair's_order": {"agree": 5, "disagree": 3, "too_close_to_tell": 2}}, "PBEsol against r²SCAN+rVV10": {"on_each_member's_sign": {"agree": 5, "disagree": 0}, "on_each_pair's_order": {"agree": 5, "disagree": 3, "too_close_to_tell": 2}, "mean_difference": 1.54, "mean_absolute_difference_as_percent_of_the_mean_size": 34.1, "mean_absolute_difference_in_changes_between_members_as_percent_of_their_mean_size": 108.8}, "LDA against r²SCAN+rVV10": {"on_each_member's_sign": {"agree": 5, "disagree": 0}, "on_each_pair's_order": {"agree": 6, "disagree": 3, "too_close_to_tell": 1}, "mean_difference": 0.08, "mean_absolute_difference_as_percent_of_the_mean_size": 25.7, "mean_absolute_difference_in_changes_between_members_as_percent_of_their_mean_size": 85.1}}}, {"quantity": "the permittivity between fields of ±1 MV/cm normal to the film", "methods_and_checks": ["DFT in VASP at 0 K, in small ordered cells, from structures that the learned potential PET-MAD proposed. Each functional has its own relaxations. Of the checks against measurements that bear on such cells, r²SCAN+rVV10 passed none and missed 1, as the members' records say."], "members": [{"member": "(001)", "note": "Its own record lists a doubt.", "r²SCAN+rVV10": 411.0, "PBEsol": 520.0, "LDA": 389.0}, {"member": "(100)", "note": "Its own record lists a doubt.", "r²SCAN+rVV10": 114.0, "PBEsol": 81.8, "LDA": 95.6}, {"member": "(101)", "note": "The field switches it in PBEsol. Its own record lists a doubt.", "r²SCAN+rVV10": 341.0, "PBEsol": 422.0, "LDA": 330.0}, {"member": "(110)", "note": "Its own record lists a doubt.", "r²SCAN+rVV10": 117.0, "PBEsol": 59.0, "LDA": 65.8}, {"member": "(111)", "note": "Its own record lists a doubt.", "r²SCAN+rVV10": 246.0, "PBEsol": 283.0, "LDA": 246.0}], "agreement": {"margin": 11.7, "all methods": {"on_each_member's_sign": {"agree": 5, "disagree": 0}, "on_each_pair's_order": {"agree": 9, "disagree": 0, "too_close_to_tell": 1}}, "PBEsol against r²SCAN+rVV10": {"on_each_member's_sign": {"agree": 5, "disagree": 0}, "on_each_pair's_order": {"agree": 9, "disagree": 0, "too_close_to_tell": 1}, "mean_difference": 27.4, "mean_absolute_difference_as_percent_of_the_mean_size": 25.8, "mean_absolute_difference_in_changes_between_members_as_percent_of_their_mean_size": 54.7}, "LDA against r²SCAN+rVV10": {"on_each_member's_sign": {"agree": 5, "disagree": 0}, "on_each_pair's_order": {"agree": 9, "disagree": 0, "too_close_to_tell": 1}, "mean_difference": -20.5, "mean_absolute_difference_as_percent_of_the_mean_size": 8.3, "mean_absolute_difference_in_changes_between_members_as_percent_of_their_mean_size": 13.9}}}, {"quantity": "the gap, in eV", "methods_and_checks": ["DFT in VASP at 0 K, in small ordered cells, from structures that the learned potential PET-MAD proposed. Each functional has its own relaxations, but for the hybrids and any G₀W₀, which are on the r²SCAN+rVV10 structures. Of the checks against measurements that bear on such cells, HSE06 passed 1 and missed none, as the members' records say."], "members": [{"member": "(001)", "note": "Its own record lists a doubt.", "r²SCAN+rVV10": 2.28, "PBEsol": 1.97, "LDA": 1.9, "HSE06": 3.46, "dielectric-dependent hybrid": 3.12}, {"member": "(100)", "note": "Its own record lists a doubt.", "r²SCAN+rVV10": 2.39, "PBEsol": 2.07, "LDA": 2.01, "HSE06": 3.56, "dielectric-dependent hybrid": 3.2}, {"member": "(101)", "note": "Its own record lists a doubt.", "r²SCAN+rVV10": 2.27, "PBEsol": 1.96, "LDA": 1.88, "HSE06": 3.45, "dielectric-dependent hybrid": 3.11}, {"member": "(110)", "note": "Its own record lists a doubt.", "r²SCAN+rVV10": 2.34, "PBEsol": 2.07, "LDA": 2.0, "HSE06": 3.51, "dielectric-dependent hybrid": 3.18}, {"member": "(111)", "note": "Its own record lists a doubt.", "r²SCAN+rVV10": 2.33, "PBEsol": 2.05, "LDA": 1.95, "HSE06": 3.51, "dielectric-dependent hybrid": 3.18}], "agreement": {"margin": 0.02, "all methods": {"on_each_member's_sign": {"agree": 5, "disagree": 0}, "on_each_pair's_order": {"agree": 6, "disagree": 0, "too_close_to_tell": 4}}, "PBEsol against r²SCAN+rVV10": {"on_each_member's_sign": {"agree": 5, "disagree": 0}, "on_each_pair's_order": {"agree": 6, "disagree": 0, "too_close_to_tell": 4}, "mean_difference": -0.298, "mean_absolute_difference_as_percent_of_the_mean_size": 12.8, "mean_absolute_difference_in_changes_between_members_as_percent_of_their_mean_size": 43.3}, "LDA against r²SCAN+rVV10": {"on_each_member's_sign": {"agree": 5, "disagree": 0}, "on_each_pair's_order": {"agree": 7, "disagree": 0, "too_close_to_tell": 3}, "mean_difference": -0.374, "mean_absolute_difference_as_percent_of_the_mean_size": 16.1, "mean_absolute_difference_in_changes_between_members_as_percent_of_their_mean_size": 33.3}, "HSE06 against r²SCAN+rVV10": {"on_each_member's_sign": {"agree": 5, "disagree": 0}, "on_each_pair's_order": {"agree": 8, "disagree": 0, "too_close_to_tell": 2}, "mean_difference": 1.18, "mean_absolute_difference_as_percent_of_the_mean_size": 50.6, "mean_absolute_difference_in_changes_between_members_as_percent_of_their_mean_size": 10.0}, "dielectric-dependent hybrid against r²SCAN+rVV10": {"on_each_member's_sign": {"agree": 5, "disagree": 0}, "on_each_pair's_order": {"agree": 6, "disagree": 0, "too_close_to_tell": 4}, "mean_difference": 0.836, "mean_absolute_difference_as_percent_of_the_mean_size": 36.0, "mean_absolute_difference_in_changes_between_members_as_percent_of_their_mean_size": 26.7}}}]}